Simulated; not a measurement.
{"formula": "Pu3Br3Cl4", "space_group": "I-43d", "property": "magnetic ground state among collinear orders", "method": {"name": "r²SCAN+U (U = 1 eV on Pu)", "program": "dft", "known_error": "Our tests don't give its error for the magnetic order of a compound of Np or Pu, and it can choose the wrong order, or give one to a crystal that really has none."}, "notes": ["The moments are spins alone, and a site's is that within a sphere whose radius is about 0.4 of its atom's shortest bond.", "The values with spin–orbit coupling rest on a further run, with no atom moved and the spins started along c. All the others leave it out. A small change in an actinide's spin doesn't show that the coupling matters little.", "The polarisation is averaged over about 0.1 eV.", "In our tests, r²SCAN+U put plutonium's dihalides, Pu₂Cl₅ and Pu₂Br₅ 40 to 110 meV per atom below mixtures of the metal and the trihalide. That is doubtful, since a study of the phase diagram of Pu and PuCl₃ found no lower chloride (Los Alamos report LADC-5728).", "The moments on plutonium are the spins alone, without the orbital moment, which opposes the spin and is usually as large or larger. The real moments on plutonium, and their order, may be quite different, and in many such metals they vanish. With five 5f electrons plutonium's real moment is about 1 μB at most, and with six it is zero, so a larger spin here doesn't mean a larger real moment."], "caution": "Some of these results are doubtful; see the notes after them.", "values": {"magnetic_order": "ferromagnetic", "kind_of_order_is_decided_in_this_method": true, "net_moment_μB_per_formula_unit": 17.0, "magnetisation_T": 0.7, "site_moments_μB": {"Pu": 5.31}, "spin_polarisation_at_fermi_level_percent": 100, "whole_band_gap_of_the_insulating_spin_eV": 5.78, "with_spin_orbit": {"sizes_of_spin_moments_μB": {"Pu": 5.16}, "net_spin_moment_μB_per_formula_unit": 16.6}, "without_it_on_the_same_k_points": {"sizes_of_spin_moments_μB": {"Pu": 5.31}, "net_spin_moment_μB_per_formula_unit": 17.0}, "list_of_orders": [{"order": "parallel spins", "energy_meV_per_magnetic_atom": 0}, {"order": "spins opposed in 1/3 of the Pu–Pu pairs at 4.87 Å, 1/3 at 5.80 Å, 1/3 at 5.84 Å and 1/6 at 7.11 Å", "energy_meV_per_magnetic_atom": 4.5}, {"order": "spins opposed in 1/3 of the Pu–Pu pairs at 4.87 Å, 1/3 at 5.80 Å, 1/3 at 5.84 Å and 1/3 at 7.11 Å", "energy_meV_per_magnetic_atom": 6.8}, {"order": "spins opposed in 1/3 of the Pu–Pu pairs at 4.87 Å, none at 5.80 Å, 2/3 at 5.84 Å and 2/3 at 7.11 Å", "energy_meV_per_magnetic_atom": 8.3}]}, "structure": {"cell": {"a": 10.41}, "sites": [["Pu", "12a", 0.375, 0, 0.25], ["Br", "12b", 0.875, 0, 0.25], ["Cl", "16c", 0.1696, 0.1696, 0.1696]], "relaxed_in": "r²SCAN+U (U = 1 eV on Pu)", "starting_structure": "a calculated one from the Alexandria database"}, "ground_state": {"method": "r²SCAN+U", "program": "dft", "energy_above_hull_meV_per_atom": 0}, "notes_on_the_results": {"notes": ["By their coarse meshes of k-points, the list's energies can be several meV off.", "This is the lowest state found from 15 collinear starts. The list's distances and energies, per Pu, are from rougher runs with fewer k-points, on the structure relaxed from parallel spins. With the full k-points, and relaxed only where that promised a gain, the best other state lies 4.5 meV per Pu higher. The list leaves out further states, from +8.4 up.", "An order of the f orbitals strains the crystal by up to 0.2% and shifts atoms by up to 0.02 Å, which is averaged out in the structure that is given.", "The electrons with a U may settle in several states, and this is the lowest that a search found in this cell. The orbitals with a U have less symmetry than the starting structure, and the atoms were free to follow.", "It is a half-metal, with its gap in the minority spin.", "The crystal comes out as a metal with its U, which suits insulators: a U favours moments, and an order of charges or orbitals that would open a gap can be missed."]}}